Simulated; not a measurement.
{"formula": "V2WB6", "space_group": "P6/mmm", "property": "orbital make-up of the electronic states", "method": {"name": "r²SCAN, with Löwdin's projections of the states", "program": "our DFT code", "known_error": "In our tests on 61 crystals, our DFT code and VASP agreed within 0.05 eV on a centre and 1 point on a share nine times in ten, but another choice of orbitals often changes a share by 10 to 60% of itself, and typically moves a centre by 0.1 eV, or by 0.3 for an early metal's d and 0.7 for a metal's p."}, "notes": ["Our DFT code projects the states on free atoms' orbitals, made orthogonal by Löwdin's method, and our own script averages over energy, so counts and shares are approximate.", "A shell's centre is the mean energy of the middle 80% of its filled states, over all its element's atoms, and its marks are the means around their 10% and 90% points. Its count includes its share of the bonds, so a formally empty shell has one too.", "Energies are from the Fermi level, and states are counted down to −17 eV. A shell may have gaps between its marks, so its centre is a mean and needn't be a level. Weight in a distant band can pull a mark far out, and the centre too.", "Densities of states are of both spins, and are converged to about 5%, except beside narrow peaks and in dips. Those at the Fermi level are averaged over about 0.1 eV, so beside a steep edge they take in its tail.", "The rest of the states lies in shells that aren't named, such as most elements' outer s, or in no orbital, as between the atoms. Most metals' empty p shells aren't projected on, so their neighbours' counts and shares take in part of that weight.", "These states are calculated without spin–orbit coupling, which would split W 5d."], "structure": {"cell": {"a": 5.226, "c": 3.085}, "sites": [["V", "2c", "1/3", "2/3", 0], ["W", "1a", 0, 0, 0], ["B", "6k", 0.337, 0, 0.5]], "relaxed_in": "r²SCAN", "starting_structure": "a calculated one from the Alexandria database"}, "values": {"filled_shells": {"V 3d": {"electrons_per_atom": 3.9, "centre_eV": -3.34, "lower_mark_eV": -8.1, "upper_mark_eV": -0.4}, "W 5d": {"electrons_per_atom": 4.9, "centre_eV": -5.2, "lower_mark_eV": -10.7, "upper_mark_eV": -0.9}, "B 2p": {"electrons_per_atom": 2.6, "centre_eV": -6.79, "lower_mark_eV": -11.7, "upper_mark_eV": -3.5}}, "states_at_the_fermi_level_per_eV_per_atom": 0.38, "mean_states_per_eV_per_atom_in_ranges_from_the_fermi_level": {"−1.5 to 0 eV": 0.28, "−0.3 to 0 eV": 0.39, "0 to 0.3 eV": 0.43, "0 to 1.5 eV": 0.67}, "shares_at_the_fermi_level_percent": {"V 3d": 65, "W 5d": 16, "B 2p": 16, "the rest": 3}, "states_at_the_fermi_level_per_eV_per_atom_of_its_element": {"V 3d": 1.12, "W 5d": 0.57, "B 2p": 0.092}}, "ground_state": {"method": "r²SCAN", "program": "our DFT code", "energy_above_hull_meV_per_atom": 91, "magnetic_order": "none"}, "notes_on_the_results": {"notes": ["Within 1.5 eV of the Fermi level the density of states, per eV and atom and averaged over about 0.1 eV, is highest (0.93) at +1.10 eV. Within 1.5 eV of the Fermi level it is lowest (0.15) at the lower end of that range."]}, "run_times": {"this_property": ["Our DFT code, r²SCAN single point with density of states (9 atoms, 768 k-points, 4,725-point k-mesh for the density of states): 24 s on 4 vCPUs (Intel Xeon)."]}}